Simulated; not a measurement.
{"formula": "Cu8As2P", "space_group": "Immm", "property": "orbital make-up of the electronic states", "method": {"name": "r²SCAN, with Löwdin's projections of the states", "program": "our DFT code", "known_error": "In our tests on 61 crystals, our DFT code and VASP agreed within 0.05 eV on a centre and 1 point on a share nine times in ten, but another choice of orbitals often changes a share by 10 to 60% of itself, and typically moves a centre by 0.1 eV, or by 0.3 for an early metal's d and 0.7 for a metal's p."}, "notes": ["Our DFT code projects the states on free atoms' orbitals, made orthogonal by Löwdin's method, and our own script averages over energy, so counts and shares are approximate.", "A shell's centre is the mean energy of the middle 80% of its filled states, over all its element's atoms, and its marks are the means around their 10% and 90% points. Its count includes its share of the bonds, so a formally empty shell has one too.", "Energies are from the Fermi level, and states are counted down to −12 eV, or −17 for As 4s, As 4p and P 3p. A shell may have gaps between its marks, so its centre is a mean and needn't be a level. Weight in a distant band can pull a mark far out, and the centre too.", "Densities of states are of both spins, and are converged to about 5%, except beside narrow peaks and in dips. Those at the Fermi level are averaged over about 0.1 eV, so beside a steep edge they take in its tail.", "The rest of the states lies in shells that aren't named, such as most elements' outer s, or in no orbital, as between the atoms. Most metals' empty p shells aren't projected on, so their neighbours' counts and shares take in part of that weight."], "structure": {"cell": {"a": 3.801, "b": 6.8, "c": 11.261}, "sites": [["Cu", "4g", 0, 0.2295, 0], ["Cu", "4i", 0, 0, 0.1843], ["Cu", "8l", 0, 0.257, 0.3443], ["As", "4j", 0.5, 0, 0.3424], ["P", "2b", 0, 0.5, 0.5]], "relaxed_in": "r²SCAN", "starting_structure": "a calculated one from the Alexandria database"}, "values": {"filled_shells": {"Cu 3d": {"electrons_per_atom": 9.7, "centre_eV": -3.43, "lower_mark_eV": -4.9, "upper_mark_eV": -2.2}, "As 4s": {"electrons_per_atom": 1.8, "centre_eV": -11.61, "lower_mark_eV": -13.1, "upper_mark_eV": -3.6}, "As 4p": {"electrons_per_atom": 4.1, "centre_eV": -4.34, "lower_mark_eV": -7.2, "upper_mark_eV": -0.8}, "P 3p": {"electrons_per_atom": 4.2, "centre_eV": -5.14, "lower_mark_eV": -7.6, "upper_mark_eV": -1.0}}, "states_at_the_fermi_level_per_eV_per_atom": 0.23, "mean_states_per_eV_per_atom_in_ranges_from_the_fermi_level": {"−1.5 to 0 eV": 0.36, "−0.3 to 0 eV": 0.25, "0 to 0.3 eV": 0.26, "0 to 1.5 eV": 0.25}, "shares_at_the_fermi_level_percent": {"As 4p": 30, "Cu 3d": 28, "P 3p": 12, "As 4s": 4, "the rest": 26}, "states_at_the_fermi_level_per_eV_per_atom_of_its_element": {"Cu 3d": 0.087, "As 4s": 0.05, "As 4p": 0.38, "P 3p": 0.29}}, "ground_state": {"method": "r²SCAN", "program": "our DFT code", "energy_above_hull_meV_per_atom": 97, "magnetic_order": "none"}, "notes_on_the_results": {"notes": ["Within 1.5 eV of the Fermi level the density of states, per eV and atom and averaged over about 0.1 eV, is highest (0.57) at the lower end of that range. Within 1.5 eV of the Fermi level it is lowest (0.19) at +1.15 eV."]}, "run_times": {"this_property": ["Our DFT code, r²SCAN single point with density of states (11 atoms, 10×10×10 k-mesh, 18×18×18 k-mesh for the density of states): 87 s on 16 vCPUs (Intel Xeon)."]}}